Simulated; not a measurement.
{"formula": "Fr2PaI6", "space_group": "Fm-3m", "property": "Bader charges", "method": {"name": "r²SCAN+rVV10, with Bader's analysis of the density", "program": "our DFT code", "known_error": "In our tests on over 100 crystals, our DFT code's and VASP's mean charges of an element differed by 0.01 e in the median, and by about 0.3 e at most, in perchlorates, where our DFT code's match a calculation with all the electrons."}, "notes": ["A Bader charge is not an oxidation state: in a salt it's usually smaller, and in an alloy it also counts how the atoms share the space.", "Our own script averages the atoms' charges, and gives any maximum of the density on a bond between two like atoms of a non-metal or metalloid to those atoms.", "The values leave out spin–orbit coupling.", "The remaining notes are on the crystal's structure and ground state.", "Nearly all the compounds of Fr from which the hull is built are copies of like elements' compounds, so a missing competing phase is likelier than usual.", "Few compounds of Pa have been made, so a missing competing phase is likelier than usual.", "A partly filled 5f shell has several states in r²SCAN, and a calculation can end in one that is up to 0.1 eV per atom above the lowest, with another gap and another ranking of the magnetic orders.", "r²SCAN puts the filled 5f levels of protactinium too high and the empty ones too low, so the real gap may be much wider than r²SCAN's, as it was by 1.5 to 2 eV in our tests of three dioxides.", "With spin–orbit coupling a gap in r²SCAN+rVV10 is usually too narrow, so it needn't be nearer the real one than the gap without.", "r²SCAN+rVV10 can choose the wrong magnetic order, or give one to a crystal that really has none."], "caution": "The crystal's structure or ground state is in some doubt; see the notes after the results.", "structure": {"cell": {"a": 11.926}, "sites": [["Fr", "8c", 0.25, 0.25, 0.25], ["Pa", "4a", 0, 0, 0], ["I", "24e", 0.2536, 0, 0]], "relaxed_in": "r²SCAN+rVV10", "starting_structure": "a guess, made by putting other elements into another crystal's structure, with its cell estimated from like compounds, by learned potentials and a fit to DFT's volumes"}, "values": {"mean_charges_e": {"Fr": 0.85, "Pa": 2.09, "I": -0.63}, "mean_basin_volumes_Å3": {"Fr": 46.4, "Pa": 22.0, "I": 51.5}}, "ground_state": {"method": "r²SCAN+rVV10", "program": "our DFT code", "energy_above_hull_meV_per_atom": 0, "magnetic_order": "antiferromagnetic"}, "notes_on_the_results": {"notes": ["The remaining notes are on the crystal's structure and ground state.", "The ground state's moments on protactinium are the spins alone, without the orbital moments that spin–orbit coupling brings. The real moments on protactinium, and their order, may be quite different, or they may vanish.", "The spins lie 8.4 Å or more apart and hardly couple, so they would be paramagnetic at all but the lowest temperatures.", "The ground state's band edges weren't searched for again with spin–orbit coupling, so its gap with that may be too wide."]}, "run_times": {"this_property": ["Our DFT code, r²SCAN+rVV10 single point with Bader charges (18 atoms, 64 k-points, spin-polarised): 2.3 min on 16 vCPUs (Intel Xeon)."]}}